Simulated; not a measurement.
{"formula": "GeSi3", "space_group": "P-4m2", "property": "second-order optical susceptibility", "method": {"name": "r²SCAN perturbation theory to third order, for the electrons at low frequency with the ions held", "program": "The DFT code, with our own scripts for the figures over directions", "known_error": "In our tests on CdTe, ZnGeP₂, GaAs and ZnO, whose gaps in r²SCAN are under 1.5 eV, the largest entries were 1.2, 1.2, 1.35 and 3.2 times those measured with infrared light (ZnO's by Zu et al., arXiv:2304.14532), and a smaller entry was far rougher."}, "notes": ["The response has local fields but no excitons, and keeps r²SCAN's own gap, which is about 0.6 eV on its k-mesh, though a mesh can miss the band edges.", "d is half of χ⁽²⁾, in Voigt's notation with x, y and z along a, b and c. Symmetry, and Kleinman's at low frequency, gives the entries that aren't listed, and all change sign in the inverted crystal.", "A powder's d is Kurtz and Perry's root mean square over orientations, which ignores phase matching. The largest d is a size, without its sign.", "A direction in square brackets is a lattice vector's."], "structure": {"cell": {"a": 3.885, "c": 5.493}, "sites": [["Ge", "1a", 0, 0, 0], ["Si", "1c", 0.5, 0.5, 0.5], ["Si", "2g", 0, 0.5, 0.2549]], "relaxed_in": "r²SCAN", "starting_structure": "an ordered model of a disordered alloy, made by putting other elements into a structure from the Materials Project or the Crystallography Open Database and relaxing it with the learned potential PET-OMat"}, "values": {"powder_d_pm_per_V": 1.28, "largest_d_with_pump_and_harmonic_polarised_alike_pm_per_V": 1.75, "light_polarised_for_that_d": "along [201]", "d_pm_per_V": {"d31": 1.51}, "refractive_indices_for_light_polarised": {"across c": 3.511, "along c": 3.511}, "miller_ratio_pm_per_V": 0.001}, "ground_state": {"method": "r²SCAN", "program": "dft", "energy_above_hull_meV_per_atom": 8, "magnetic_order": "none"}, "notes_on_the_results": {"notes": ["Miller's ratio is the powder's d over the cube of the mean linear susceptibility. The run bounds its own numerical error at 0.02 pm/V in an entry of d.", "The remaining notes are on the crystal's structure and ground state.", "At its size, the gap in r²SCAN is typically 20 to 40% too narrow, by our tests, and can be under half the real one."]}, "run_times": {"this_property": ["r²SCAN DFPT Raman tensors and χ⁽²⁾ with their ground state (4 atoms, 180 k-points, 968-point k-mesh for the density and further k-points of its own for the field's response): 65 s on 16 vCPUs (AMD EPYC)."]}}